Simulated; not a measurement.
{"title": "PF₃ breaking the Si–O back bond of (*O)₂SiF₂, on α-cristobalite SiO₂(101) with 4.9 single silanols per nm² (after 1 HF)", "sort": "cleavage of a back bond", "process": "chemical etching, by neutral molecules or atoms in a vacuum, with no ions, light or solvent", "equation": "(*O)₂SiF₂ + PF₃(g) → (*O)SiF₃ + *OPF₂", "notation": "A star marks an atom that is bound to the rest of the solid, a dot a dangling bond, and (g) one molecule or atom in the gas.", "surface": "α-cristobalite SiO₂(101) with 4.9 single silanols per nm². On the reacting Si atom, F took the place of OH. The surface had already been through (*O)₃SiF + HF(g) → (*O)₂SiF₂ + *OH. Each earlier step gave the lowest such product that a search found, whatever its barrier.", "molecules": ["PF₃, phosphorus trifluoride"], "series": [{"series": "A molecule breaks one of a surface atom's bonds (the proton's relay: none; the surface: α-cristobalite SiO₂(101) with 4.9 single silanols per nm²; the site: 1; the bond: to *O (a back bond); the atom's end groups: F₂; the atom's bonds to the solid: 2; the earlier steps: 1 × HF)", "what_changes": "the etchant", "here": "PF₃"}, {"series": "A molecule breaks one of a surface atom's bonds (the etchant: PF₃; the proton's relay: none; the atom's end groups: F₂; the atom's bonds to the solid: 2; the earlier steps: 1 × HF; the kind of bond: one to the solid)", "what_changes": "the surface and its site", "here": "α-cristobalite SiO₂(101) with 4.9 single silanols per nm²; site 1; (*O)₂SiF₂; bond to *O (a back bond)"}, {"series": "A molecule breaks one of a surface atom's bonds (the etchant: PF₃; the proton's relay: none; the surface: α-cristobalite SiO₂(101) with 4.9 single silanols per nm²; the site: 1; the atom's end groups at first: F; the kind of bond: one to the solid; the earlier steps' gas: HF)", "what_changes": "the number of earlier steps on that atom", "here": "1, (*O)₂SiF₂, bond to *O (a back bond)"}], "method": {"slab": "The slab was cut from the bulk crystal, with two sheets of tetrahedra. Its lowest layers are held at the bulk's places, and their cut bonds are capped with H. Its top was annealed with the learned potential PET-MAD-S 1.6, and r²SCAN+rVV10 then chose among several forms. For this record DFT relaxed all but the 40 held atoms of the slab's 113 (Si₃₂H₁₆O₆₃F₂), in a periodic cell of 12.86 by 12.86 Å at 99° (1.63 nm²) that is 25 Å high. The cell's sides and the held atoms' places were set beforehand, with our DFT code, another plane-wave PAW code.", "dft": "Plane-wave PAW DFT in VASP 6.6.1, with a cutoff of 500 eV, the Γ point alone, Gaussian smearing of 0.01 eV and a dipole correction. Each gas is one molecule in a box, at the same cutoff. The PAW datasets are VASP's F_GW_new, H_GW, O_GW_new, P_h and Si, whose projectors are applied in real space on slabs. Structures were converged on r²SCAN+rVV10's own forces, to 0.03 eV/Å unless a doubt says otherwise, by our optimiser, in which a learned potential only chooses the next point. Each energy is then a single point from a fresh start, with its total moment held at a whole number. Where a closed shell on a slab had orbitals that polarise easily, or a narrow gap, a start with opposed moments was tried too, and a triplet if that won, if the gap was narrow or, in r²SCAN+rVV10, if one atom had filled and empty levels close together. A molecule with a small gap was tried at other total moments. Other methods began from r²SCAN+rVV10's moments, and on a slab kept an open shell's total. The lowest state is given, and that search can miss a lower one. The values in HSE06-D3(BJ), rev-vdW-DF2 and RPBE are such single points on r²SCAN+rVV10's structures, and not those methods' own minima or saddles. RPBE has no dispersion term, so can put a state that dispersion binds, as it does a large adsorbed molecule, far too high. Short launches in RPBE start each run, seed its spins, and print the charges of r²SCAN+rVV10's orbitals, which they then hold still. Their energies and forces, of which VASP can warn, aren't used. HSE06's exact exchange is on VASP's coarser grid (PRECFOCK = Fast), which by an estimate puts about 1% of such cases off by 0.02 to 0.05 eV, or over 10% of a small value.", "search": "Paths were searched with the potential PET-MAD (PET-MAD-S 1.6, learned from r²SCAN without spin), with D3(BJ) added. From 2 choices of reacting atoms it relaxed 179 poses with the bonds half made, tried to climb from 31 of them to saddles, and drove the bonds from 16 other starts, and found 22 paths, repeats included. 5 of the lowest paths were then tried in DFT. The record gives one that runs downhill from the gas if there is one, and otherwise the lowest, preferring those without side reactions. Each saddle has a negative curvature in DFT, and was followed down on both sides. A lower path, or another reaction altogether, may exist. Any barrier between the gas and the path's start wasn't searched for in DFT. Beside those counts, a second search from 40 new starts, with another learned potential, offered DFT no further path. The lowest product was also sought by a second search, from new starts.", "clusters": "A value “on a cluster” is the slab's in HSE06-D3(BJ), plus the named method's less HSE06-D3(BJ)'s on H8F5O3PSi3, which is cut from each structure around the reacting atoms, with H on its 7 cut bonds. A gas is its own cluster. Those runs are PySCF's, all-electron and scalar-relativistic (X2C), with density fitting and no counterpoise correction. The functionals are in x2c-TZVPPall with added diffuse functions, and the VV10 and rVV10 terms are evaluated on densities that were converged without them. Whatever the cluster leaves out, such as most of a molecule's binding by dispersion, stays the hybrid's. As a test of the cut, the change from r²SCAN+rVV10 to HSE06-D3(BJ) in the barrier differs by 0.07 eV between cluster and slab, or 4% of that value. In six steps of deposition, ωB97M-V's values on a cluster lay a mean 0.07 eV (6%) from its values on the whole slab in our DFT code, mostly binding more, and 0.19 eV (25%) for one adsorption.", "zero_point_terms": "They are harmonic, from the vibrations of 10 atoms at and around the reacting bonds, with all the others held. DFT's are from central differences of 0.03 Å, which soften the turning of an X–H, so that a free H₂'s or HF's reads up to about 200i cm⁻¹. "}, "known_errors": ["Where 17 saddles from the same search were set against experiments, mostly for small molecules on silicon and metals, r²SCAN+rVV10's energy from the gas was off by 0.38 eV on average (70% of their mean size), and too low in 16. Against seven measured activation energies of eliminations from silanes, halodisilanes and germanes in the gas, r²SCAN+rVV10 with zero-point terms was off by 0.18 eV on average (8%), and missed our mark on the changes between like reactions (0.28 eV off, or about 100% of their mean size). On those molecules ωB97M-V (7%) and CCSD(T) (5%) met our marks. The highest step of one atom's removal didn't predict the measured activation energies of eight whole etches of Si and SiO₂, and missed our mark. Three of those, all by halogens or their atoms, had a stage for which no path to a stable product was found, and the other five were off by 0.8 eV on average (about 80%). These checks, and any counts of repeated searches, are from calculations in our DFT code, another code. The quickest 26 of 28 steps that were searched afresh in both codes had the same sort of outcome, though in one a search found only a part of the path. Their r²SCAN+rVV10 barriers and other energies differed by a mean 0.018 eV (under 2%), and by at most 0.05 eV but for two reaction energies (0.13 and 0.28 eV), whose searches probably found different products. The other 2 weren't compared.", "In a random 44 steps with a whole barrier, a harder search from another seed moved that by a mean 0.04 eV (3%), and lowered no highest saddle by over 0.05 eV, but in two it found only a barrier 0.3 or 0.5 eV (5 or 48%) higher. Of eight with a partial or stray path, it lowered one by 1.05 eV (75% of those barriers' mean). Of 11 with no barrier, it gave a saddle in one. ", "Energies are electronic ones, extrapolated to no smearing, with no zero-point, thermal or entropy terms and no spin–orbit coupling. They hold for this slab and coverage, and the slab's size wasn't varied for this case.", "A surface that earlier steps prepared may not be in its lowest form. "], "reacting_bonds": {"mechanism_searched": "The reacting Si atom gains F, and the O atom from which it parts gains PF₂.", "site_and_mechanism": "directly", "bonds_to_form": ["Si81–F115", "O85–P114"], "bonds_to_break": ["F115–P114", "Si81–O85"]}, "outcome": "One saddle was found on the path.", "values": [{"quantity": "barrier", "definition": "The energy of the saddle less that of the adsorbed complex. The path itself starts 0.05 eV above the latter, and no barrier between those two was calculated.", "eV": {"r²SCAN+rVV10": 1.9, "HSE06-D3(BJ)": 2.1, "rev-vdW-DF2": 1.81, "RPBE": 2.41, "ωB97M-V on a cluster": 1.97}, "agreement": "The slab's 3 methods with dispersion span 0.29 eV, or 15% of r²SCAN+rVV10's value.", "zero_point_term_to_add_eV": {"r²SCAN+rVV10": 0.0}}, {"quantity": "saddle's energy from the gas", "definition": "The energy of the saddle less that of the reactants apart. It's negative where the saddle lies below the gas's level.", "eV": {"r²SCAN+rVV10": 1.59, "HSE06-D3(BJ)": 1.8, "rev-vdW-DF2": 1.57, "RPBE": 2.54, "ωB97M-V on a cluster": 1.69}, "agreement": "The slab's 3 methods with dispersion agree on the sign, and span 0.23 eV, or 14% of r²SCAN+rVV10's value. RPBE, without dispersion, has the same sign as r²SCAN+rVV10.", "zero_point_term_to_add_eV": {"r²SCAN+rVV10": 0.01}}, {"quantity": "reverse barrier", "definition": "The energy of the saddle less that of the path's end.", "eV": {"r²SCAN+rVV10": 1.3, "HSE06-D3(BJ)": 1.37, "rev-vdW-DF2": 1.08, "RPBE": 1.14, "ωB97M-V on a cluster": 1.26}, "agreement": "The slab's 3 methods with dispersion span 0.29 eV, or 22% of r²SCAN+rVV10's value.", "zero_point_term_to_add_eV": {"r²SCAN+rVV10": -0.03}}, {"quantity": "largest rise", "definition": "Each method's own largest rise from one state to a later one, between the reactants and the products, among the states that it calculated. In r²SCAN+rVV10 it's from the adsorbed complex to the saddle.", "eV": {"r²SCAN+rVV10": 1.9, "HSE06-D3(BJ)": 2.1, "rev-vdW-DF2": 1.81, "RPBE": 2.54, "ωB97M-V on a cluster": 1.97}, "agreement": "The slab's 3 methods with dispersion span 0.29 eV, or 15% of r²SCAN+rVV10's value.", "zero_point_term_to_add_eV": {"r²SCAN+rVV10": 0.0}}, {"quantity": "adsorption energy", "definition": "The energy of the adsorbed complex less that of the reactants apart. It's negative where the gas binds, before it reacts. Only places near the reacting sites were searched.", "eV": {"r²SCAN+rVV10": -0.31, "HSE06-D3(BJ)": -0.3, "rev-vdW-DF2": -0.24, "RPBE": 0.13, "ωB97M-V on a cluster": -0.28}, "agreement": "The slab's 3 methods with dispersion agree on the sign, and span 0.07 eV, or 23% of r²SCAN+rVV10's value. RPBE, without dispersion, has the opposite sign to r²SCAN+rVV10.", "zero_point_term_to_add_eV": {"r²SCAN+rVV10": 0.01}}, {"quantity": "reaction energy", "definition": "The energy of the path's end less that of the reactants apart. It's negative where the step releases energy. The product is the minimum in which this path ends, and may not be the lowest.", "eV": {"r²SCAN+rVV10": 0.29, "HSE06-D3(BJ)": 0.43, "rev-vdW-DF2": 0.49, "RPBE": 1.4, "ωB97M-V on a cluster": 0.42}, "agreement": "The slab's 3 methods with dispersion agree on the sign, and span 0.20 eV, or 69% of r²SCAN+rVV10's value. RPBE, without dispersion, has the same sign as r²SCAN+rVV10.", "zero_point_term_to_add_eV": {"r²SCAN+rVV10": 0.04}}, {"quantity": "reaction energy to the lowest product found", "definition": "The same equation's energy, to the lowest product of a separate search over sites and conformers, which a learned potential proposed and DFT relaxed. No path to that product was calculated. This case's series take this value. Its route or site: directly. In it O78 is bonded to P114 and Si54; Si81 is bonded to F111, F115, F112 and O85; P114 is bonded to F116, F117 and O78; F115 is bonded to Si81.", "eV": {"r²SCAN+rVV10": 0.0, "HSE06-D3(BJ)": 0.15, "rev-vdW-DF2": 0.18, "RPBE": 0.98}, "agreement": "The slab's 3 methods with dispersion span 0.18 eV."}], "rate_constants": {"about": "log₁₀ of rates in s⁻¹ over one saddle at one site, by harmonic transition-state theory. Each takes its method's energies, and r²SCAN+rVV10's quantum vibrations of the atoms that the zero-point terms cover, with those under 50 cm⁻¹ raised to that. The spread is that of the methods with dispersion. It isn't the whole error, since tunnelling, other paths, anharmonic motion and the other atoms' entropy are left out. None is given where a barrier is too low for the theory, or from a molecule that the method binds by under 3kT. They haven't been checked against measurements, and aren't rates of growth or etching.", "tables": [{"of": "From the gas over the saddle. It's for a free site and an ideal gas at 1 Torr, and holds while adsorbed molecules mostly desorb again. None is given where they would mostly fill the site. ", "rates": [{"celsius": 25, "log10_per_second": {"r²SCAN+rVV10": -27.4, "HSE06-D3(BJ)": -31.0, "rev-vdW-DF2": -27.1, "RPBE": -43.5, "ωB97M-V on a cluster": -29.1}, "spread_in_decades": 3.9}, {"celsius": 250, "log10_per_second": {"r²SCAN+rVV10": -15.6, "HSE06-D3(BJ)": -17.7, "rev-vdW-DF2": -15.4, "RPBE": -24.8, "ωB97M-V on a cluster": -16.6}, "spread_in_decades": 2.3}, {"celsius": 600, "log10_per_second": {"r²SCAN+rVV10": -9.2, "HSE06-D3(BJ)": -10.4, "rev-vdW-DF2": -9.0, "RPBE": -14.7, "ωB97M-V on a cluster": -9.7}, "spread_in_decades": 1.4}]}, {"of": "From the adsorbed complex over the saddle. The molecule can desorb instead, so this doesn't rank gases by how readily they react. ", "rates": [{"celsius": 25, "log10_per_second": {"r²SCAN+rVV10": -21.4, "HSE06-D3(BJ)": -24.8, "rev-vdW-DF2": -19.9, "RPBE": null, "ωB97M-V on a cluster": -22.6}, "spread_in_decades": 4.9}, {"celsius": 250, "log10_per_second": {"r²SCAN+rVV10": -7.8, "HSE06-D3(BJ)": -9.8, "rev-vdW-DF2": -6.9, "RPBE": null, "ωB97M-V on a cluster": -8.5}, "spread_in_decades": 2.9}, {"celsius": 600, "log10_per_second": {"r²SCAN+rVV10": -0.6, "HSE06-D3(BJ)": -1.7, "rev-vdW-DF2": -0.1, "RPBE": null, "ωB97M-V on a cluster": -1.0}, "spread_in_decades": 1.6}]}, {"of": "Backwards from the path's end over the saddle. ", "rates": [{"celsius": 25, "log10_per_second": {"r²SCAN+rVV10": -9.5, "HSE06-D3(BJ)": -10.6, "rev-vdW-DF2": -5.7, "RPBE": -6.9, "ωB97M-V on a cluster": -8.9}, "spread_in_decades": 4.9}, {"celsius": 250, "log10_per_second": {"r²SCAN+rVV10": -0.2, "HSE06-D3(BJ)": -0.9, "rev-vdW-DF2": 1.9, "RPBE": 1.3, "ωB97M-V on a cluster": 0.1}, "spread_in_decades": 2.8}, {"celsius": 600, "log10_per_second": {"r²SCAN+rVV10": 4.7, "HSE06-D3(BJ)": 4.3, "rev-vdW-DF2": 6.0, "RPBE": 5.6, "ωB97M-V on a cluster": 4.9}, "spread_in_decades": 1.7}]}]}, "states": {"about": "All of these are r²SCAN+rVV10's, unless a key names another method. An atom's number is its place in the cell, and a bonded neighbour is any atom within about 1.3 times the sum of the covalent radii, which at a saddle can be a mere contact. Energies count from the surface before the step, with any arriving gas far away. An imaginary wavenumber is from DFT's curvature along a direction that the optimiser's model gave, so its size is roughly a lower limit. A slab's gap and edges are those of the whole thin slab at its k-points, surface states and underside included, so they aren't the material's own. Where a molecule has no bound empty level, its LUMO is a state of its box. The dipole is the whole cell's, and is positive where its positive end is on top. Bader's charges are from VASP's smooth valence density, in basins that critic2 found, and in tests lay up to 0.23 e from those of our DFT code (about 6% of Si's, and 10% of H's). ", "in_order": [{"state": "the surface before the step", "is": "a minimum", "lengths_Å": {"Si81–O85": 1.6}, "bonded_neighbours_Å": {"Si81": "F112 1.57, F111 1.58, O85 1.60, O78 1.60", "O85": "Si81 1.60, Si61 1.61"}, "bader_charges_e": {"Si81": 3.28, "O85": -1.62}, "gap_eV": {"r²SCAN+rVV10": 6.62, "HSE06-D3(BJ)": 7.72}, "band_edges_from_the_vacuum_eV": {"r²SCAN+rVV10": {"highest_filled": -8.2, "lowest_empty": -1.59}, "HSE06-D3(BJ)": {"highest_filled": -9.16, "lowest_empty": -1.44}}, "dipole_e_Å": -0.18, "angles_deg": {"Si81–O85–Si61": 159}}, {"state": "the arriving gas", "is": "a molecule of PF₃", "lengths_Å": {"F115–P114": 1.57}, "bonded_neighbours_Å": {"P114": "F115 1.57, F116 1.57, F117 1.57", "F115": "P114 1.57"}, "bader_charges_e": {"P114": 2.4, "F115": -0.8}, "homo_lumo_gap_eV": {"r²SCAN+rVV10": 7.1, "HSE06-D3(BJ)": 8.04}}, {"state": "the adsorbed complex", "is": "a minimum off the path, the lowest that was found with the gas whole, which may lie at another site", "energy_eV": -0.31, "lengths_Å": {"F115–P114": 1.57, "P114–O100": 3.05, "F116–H110": 2.38}, "bonded_neighbours_Å": {"O100": "H104 0.97, Si76 1.63", "H110": "O107 0.96", "P114": "F117 1.57, F115 1.57, F116 1.58", "F115": "P114 1.57", "F116": "P114 1.58"}, "bader_charges_e": {"O100": -1.49, "H110": 0.66, "P114": 2.4, "F115": -0.8, "F116": -0.8, "sum over the atoms from the gas": 0.0}, "gap_eV": {"r²SCAN+rVV10": 6.25, "HSE06-D3(BJ)": 7.17}, "dipole_e_Å": -0.31}, {"state": "the path's start", "is": "a minimum", "energy_eV": -0.26, "lengths_Å": {"Si81–F115": 3.75, "O85–P114": 3.56, "F115–P114": 1.58, "Si81–O85": 1.6}}, {"state": "the saddle", "is": "a saddle", "energy_eV": 1.59, "lengths_Å": {"Si81–F115": 1.77, "O85–P114": 2.17, "F115–P114": 2.02, "Si81–O85": 1.79}, "angles_deg": {"P114–F115–Si81": 106, "O85–Si81–F115": 80, "F115–P114–O85": 66, "Si81–O85–P114": 100}, "bonded_neighbours_Å": {"Si81": "F111 1.62, F112 1.66, F115 1.77, O78 1.66, O85 1.79, O57 2.07", "O85": "Si61 1.64, Si81 1.79, P114 2.17", "P114": "F116 1.57, F117 1.57, F115 2.02, O85 2.17", "F115": "Si81 1.77, P114 2.02"}, "bader_charges_e": {"Si81": 3.3, "O85": -1.52, "P114": 2.23, "F115": -0.79, "sum over the atoms from the gas": -0.12}, "gap_eV": {"r²SCAN+rVV10": 5.2, "HSE06-D3(BJ)": 6.48}, "dipole_e_Å": -0.33, "other_bonds_since_the_reactants": "O57–Si81 formed"}, {"state": "the path's end", "is": "a minimum", "energy_eV": 0.29, "lengths_Å": {"Si81–F115": 1.57, "O85–P114": 1.62, "F115–P114": 2.57, "Si81–O85": 3.54}, "bonded_neighbours_Å": {"Si81": "F115 1.57, F112 1.58, F111 1.58, O78 1.59", "O85": "P114 1.62, Si61 1.63", "P114": "F116 1.58, F117 1.60, O85 1.62", "F115": "Si81 1.57"}, "bader_charges_e": {"Si81": 3.28, "O85": -1.56, "P114": 2.36, "F115": -0.83, "sum over the atoms from the gas": -0.09}, "gap_eV": {"r²SCAN+rVV10": 5.77, "HSE06-D3(BJ)": 6.64}, "dipole_e_Å": -0.17}]}, "structures": {"about": "Positions in Å of the reacting groups and the atoms that hold them, with the vacuum along +z. The minima and saddles are r²SCAN+rVV10's. The slab is periodic in its plane, so two bonded atoms may be printed a cell apart.", "the path's start": "O57 5.22 11.23 11.38; Si61 7.36 14.13 11.86; O78 3.66 13.33 12.45; Si81 4.87 13.11 13.48; O85 6.30 13.47 12.88; F111 4.58 14.06 14.70; F112 4.85 11.65 14.09; P114 8.52 12.20 15.36; F115 7.25 11.35 15.77; F116 9.23 12.19 16.76; F117 7.84 13.62 15.49", "the saddle": "O57 5.51 11.32 11.65; Si61 7.41 14.07 11.85; O78 4.03 13.27 12.27; Si81 4.98 12.41 13.32; O85 6.50 13.29 12.98; F111 4.67 13.25 14.67; F112 3.94 11.15 13.60; P114 7.70 12.62 14.65; F115 6.15 11.40 14.20; F116 7.22 12.29 16.10; F117 7.74 14.16 14.94", "the path's end": "O57 5.16 11.08 11.52; Si61 7.60 14.35 11.77; O78 3.46 12.85 12.57; Si81 3.81 12.06 13.91; O85 6.69 13.92 13.05; F111 3.01 12.72 15.11; F112 3.59 10.50 13.96; P114 7.14 13.93 14.61; F115 5.31 12.14 14.33; F116 5.87 14.67 15.17; F117 8.10 15.20 14.59"}, "run_times": ["search for the lowest product with the learned potential PET-MAD and D3(BJ), 2 runs (113 to 117 atoms): 474 to 538 s each on 16 vCPUs (AMD EPYC).", "relaxations with the learned potential PET-MAD and D3(BJ) (113 atoms): 510 s on 8 vCPUs (AMD EPYC).", "search for the step's paths with the learned potential PET-MAD and D3(BJ) (117 atoms): 3,261 s on 16 vCPUs (AMD EPYC).", "starts for a second search with the learned potential PET-MAD and D3(BJ) (117 atoms): 534 s on 8 vCPUs (AMD EPYC).", "searches for saddles and their ends with a learned potential, and not DFT (117 atoms): 136 s on one shared H100.", "first guesses at the step's saddles with the learned potential PET-MAD and D3(BJ) (117 atoms): 659 s on 16 vCPUs (AMD EPYC).", "relaxations with a learned potential, and not DFT (117 atoms): 49 s on one shared H100.", "checks of the proposed structures with the learned potential PET-MAD and D3(BJ) (117 atoms): 49 s on 8 vCPUs (AMD EPYC).", "single points of a molecule or a capped cluster in HSE06-D3(BJ), ωB97M-V, r²SCAN+rVV10, in a triple-zeta basis, in PySCF, 2 runs (4 to 16 atoms): 40 to 125 s each on 8 vCPUs (AMD EPYC).", "single points of a molecule or a capped cluster in HSE06-D3(BJ), ωB97M-V, r²SCAN+rVV10, in a triple-zeta basis, in PySCF, 3 runs (20 atoms): 161 to 166 s each on 16 vCPUs (AMD EPYC)."]}